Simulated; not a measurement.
{"formula": "K2CuF8", "space_group": "C2/m", "property": "magnetic ordering temperature, exchange couplings and magnons", "method": {"name": "r²SCAN fit to collinear orders' energies, with a classical Monte Carlo", "program": "The DFT code and UppASD 6.0.2", "known_error": "Our tests had too few crystals with such spins to give its error."}, "notes": ["These values belong to the calculated collinear order, which may well not be the real one, and another order would have others.", "The couplings are from the energies of collinear orders, with the relaxed crystal held. 10 runs were made, in cells of up to 22 atoms. The k-meshes have 60 to 64 points.", "The Curie–Weiss temperature is much rougher than an ordering temperature, and can have the wrong sign where couplings compete.", "With the same couplings, quantum spins S would have mean-field and Curie–Weiss temperatures (S + 1)/S times as large as these classical ones.", "The remaining notes are on the crystal's structure and ground state.", "r²SCAN can choose the wrong magnetic order, or give one to a crystal that really has none."], "caution": "Some of these results are doubtful; see the notes after them.", "values": {"curie_temperature_K": null}, "structure": {"cell": {"a": 10.052, "b": 5.389, "c": 6.974, "beta": 116.49}, "sites": [["K", "4i", 0.2475, 0, 0.7241], ["Cu", "2a", 0, 0, 0], ["F", "4i", 0.1562, 0, 0.293], ["F", "4i", 0.4827, 0, 0.39], ["F", "8j", 0.0956, 0.231, 0.9304]], "relaxed_in": "r²SCAN", "starting_structure": "a calculated one from the Alexandria database"}, "ground_state": {"method": "r²SCAN", "program": "dft", "energy_above_hull_meV_per_atom": 46, "magnetic_order": "ferromagnetic", "kind_of_order_is_decided_in_this_method": false}, "notes_on_the_results": {"notes": ["This fit gave KCuF₃ five times its measured temperature, so with spins on Cu none of the figures below is given as a value.", "They are fitted to E = −Σ J e·e over pairs of unit vectors, so a positive J favours parallel spins. There are 5 couplings, out to 8.8 Å, which take in those of longer bonds. They have as many terms as there are energies, so nothing tests the fit. The spins are Cu 1.0 μB, by the orders' net moments. One of the orders lies 0.27 meV per spin below the calculated order.", "The chief couplings in meV, each with the first atom's number of such neighbours: Cu–Cu −0.15 (2 at 5.39 Å), 0.00 (4 at 5.70 Å), −0.01 (2 at 6.97 Å), +0.03 (4 at 7.06 Å), 0.00 (4 at 8.81 Å).", "All of one atom's couplings add up to: Cu −0.21 meV.", "Cooled in UppASD, the model ends in a spiral or canted state, 0.28 meV per spin below this order. In that state the Cu–Cu pairs at 5.39 Å that are parallel in this order have a mean cosine of −0.99, and the Cu–Cu pairs at 7.06 Å that are parallel in this order have a mean cosine of +0.06.", "In a classical Monte Carlo (UppASD) the cooled state orders at 0.45 K, against 1.3 K in mean field. That state isn't the collinear order that was calculated. In one direction the order has next to no stiffness, so the Monte Carlo's figure depends much on the shape of the sample that was simulated, and isn't given as a value. The Curie–Weiss temperature is −0.80 K for these classical spins.", "The remaining notes are on the crystal's structure and ground state.", "The magnetic order is undecided, since the lowest states are too close to rank with confidence.", "The gap depends on the order: in r²SCAN and on the same k-points, another state, with opposed spins and no net moment, has a gap that is 0.12 eV wider.", "Without a U, the gap in r²SCAN of a compound with moments on an open d shell can be several times too narrow."]}, "run_times": {"this_property": ["r²SCAN single point, 10 runs (22 atoms, spin-polarised): from 10 s to 26 s (both of those: 60 k-points) on 16 vCPUs (Intel Xeon), summing to 2.7 min.", "UppASD, classical Heisenberg Monte Carlo temperature scan with the model's ground state (1 spin and 8 couplings per cell, supercells of some thousands of spins): 28 s on 16 vCPUs (AMD EPYC).", "Together these used 51 vCPU-minutes."]}}